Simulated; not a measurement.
{"formula": "Nb8Fe2PdSb4", "space_group": "I-42m", "property": "electric field gradients and quadrupole couplings", "method": {"name": "r²SCAN", "program": "our DFT code", "known_error": "In our tests on 74 crystals, none a known magnet or with a U, 83 quadrupole couplings lay typically 10% from the measured ones, but small ones can be far off, and in four salts with nearly degenerate d orbitals Fe's Mössbauer splittings were mostly 1.6 to 3 times too large."}, "notes": ["The gradients are for atoms at rest. Vzz is the tensor's principal value of largest size. A coupling is the size of eQVzz/h, for the isotope's tabulated quadrupole moment Q (Stone, IAEA, INDC(NDS)-0833, 2021).", "Spin–orbit coupling is left out, which can move the gradients at and beside Sb. In our tests it moved some heavy elements' by next to nothing, and Bi's in Bi₂Se₃ by over half.", "The gradient at Pd is what is left of large parts that cancel. In our repeats of gradients over 0.3 × 10²¹ V/m² that passed our other checks, our DFT code's and VASP's sizes differed by over a quarter at 3 of 36 sites of Pd and 12 of 55 of Pt.", "The gradients are those of the magnetic state, whose order, uneven filling of the orbitals or slight distortion can give a site a gradient or an asymmetry that the structure's symmetry forbids. Where it makes a site's atoms differ, the largest is given. An NQR line leaves out the hyperfine field of that order, which would split it.", "The remaining notes are on the crystal's structure and ground state.", "r²SCAN puts the magnetic metals Cr, Fe and Co too low in energy beside many of their compounds, so one that has been made can seem unstable, most of all where that element is among its competing phases.", "r²SCAN can give a metal moments that are too large, or that the real one lacks, and can choose the wrong order."], "caution": "Some of these results are doubtful; see the notes after them.", "structure": {"cell": {"a": 10.552, "c": 4.961}, "sites": [["Nb", "16j", 0.0819, 0.2944, 0.2432], ["Fe", "4c", 0, 0.5, 0], ["Pd", "2a", 0, 0, 0], ["Sb", "8i", 0.1508, 0.1508, 0.7255]], "relaxed_in": "r²SCAN", "starting_structure": "a calculated one from the Alexandria database"}, "values": {"sites": {"Nb": {"Vzz_1e21_V_per_m2": 6.29, "asymmetry": 0.67, "isotope": "93Nb", "quadrupole_coupling_size_MHz": 48.6, "highest_NQR_line_MHz": 7.81}, "Fe": {"Vzz_1e21_V_per_m2": -0.94, "asymmetry": 0.26}, "Pd": {"Vzz_1e21_V_per_m2": -0.29, "asymmetry": 0.0, "isotope": "105Pd", "quadrupole_coupling_size_MHz": 4.59, "highest_NQR_line_MHz": 1.38}, "Sb": {"Vzz_1e21_V_per_m2": 4.93, "asymmetry": 0.19, "Vzz_axis": "at 64° to its shortest bond (to Pd)", "isotope": "121Sb", "quadrupole_coupling_size_MHz": 64.7, "highest_NQR_line_MHz": 19.3}}}, "ground_state": {"method": "r²SCAN", "program": "our DFT code", "energy_above_hull_meV_per_atom": 56, "magnetic_order": "antiferromagnetic"}, "notes_on_the_results": {"notes": ["By Löwdin's projections, Sb's p orbital along the axis of Vzz holds 1.20 electrons, and the two across it 1.20 each on average. These counts move charge from anions to cations, so they compare only between sites with like neighbours, and to about 0.03 electron. In our tests an imbalance of under 0.2 electron followed the gradient poorly.", "At Nb, Fe and Pd, a coarser mesh of k-points may change the gradient by up to a quarter, or by 0.04 × 10²¹ V/m² where it is small.", "The remaining notes are on the crystal's structure and ground state.", "Against the structure on which the magnetic orders were first compared, the lowest one's relaxation strains the crystal by up to 1.4%."]}, "run_times": {"this_property": ["Our DFT code, r²SCAN single point with electric field gradients, 2 runs (15 atoms, spin-polarised): 2.2 min (320 k-points) and 4.3 min (648 k-points) on 16 vCPUs (Intel Xeon).", "Our DFT code, r²SCAN single point (15 atoms, 320 k-points, spin-polarised): 3.4 min on 16 vCPUs (Intel Xeon).", "Together these used 2.6 vCPU-hours."]}}